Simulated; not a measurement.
{"formula": "C18H16Cl2N4Pd", "space_group": "P-1", "property": "effective masses", "method": {"name": "r²SCAN+rVV10 without spin–orbit coupling or phonons, as the bare bands' conductivity masses, averaged over each edge's carriers at 300 K", "program": "The DFT code and BoltzTraP2 26.3.1"}, "notes": ["A carrier's mass is the harmonic mean over directions.", "The distance to the next band is the least at one k-point, among the states within 0.1 eV of the edge.", "A density-of-states mass gives the effective density of states at 300 K, and can lie under the conductivity mass where a band isn't parabolic.", "Values are capped at 50 mₑ. A heavier mass is only rough, and the interpolation's noise can make it far too light.", "Coordinates of k are in the reciprocal axes of the conventional cell.", "The remaining notes are on the crystal's structure and ground state.", "In a crystal of molecules, the gap in r²SCAN+rVV10 was typically 35 to 45% narrower than by G₀W₀ in our tests."], "caution": "Some of these results are doubtful; see the notes after them.", "values": {"electron_mass_mₑ": 28, "electron_masses_by_direction_mₑ": {"at 3° from b": 11, "at 23° from [10−1]": "over 50", "at 19° from the normal to the ab plane": "over 50"}, "electron_density_of_states_mass_mₑ": 14, "effective_density_of_conduction_states_at_300_K_per_cm3": 1.3e+21, "conduction_bottom_at": "Γ", "distance_to_the_next_conduction_band_eV": 0.9, "hole_mass_mₑ": 12, "hole_masses_by_direction_mₑ": {"along [110]": 4.4, "at 4° from [101]": "over 50", "at 11° from [1−1−1]": "over 50"}, "hole_density_of_states_mass_mₑ": 13, "effective_density_of_valence_states_at_300_K_per_cm3": 1.2e+21, "valence_top_at": "zone-boundary point k = (0.5, 0, 0)", "distance_to_the_next_valence_band_eV": 0.15}, "structure": {"cell": {"a": 7.019, "b": 7.688, "c": 9.459, "alpha": 106.61, "beta": 99.63, "gamma": 115.42}, "sites": [["N", "2i", 0.1614, 0.8729, 0.8918], ["N", "2i", 0.3161, 0.7833, 0.7231], ["H", "2i", 0.0449, 0.6443, 0.4366], ["H", "2i", 0.1394, 0.9452, 0.6895], ["H", "2i", 0.141, 0.5833, 0.1949], ["H", "2i", 0.1898, 0.2141, 0.5376], ["H", "2i", 0.2625, 0.7545, 0.0515], ["H", "2i", 0.286, 0.1523, 0.2929], ["H", "2i", 0.463, 0.646, 0.8412], ["H", "2i", 0.4743, 0.3434, 0.7925], ["Pd", "1a", 0, 0, 0], ["C", "2i", 0.193, 0.8742, 0.758], ["C", "2i", 0.2129, 0.6768, 0.4418], ["C", "2i", 0.2664, 0.7772, 0.9448], ["C", "2i", 0.2678, 0.6427, 0.3062], ["C", "2i", 0.3646, 0.7215, 0.8412], ["C", "2i", 0.3576, 0.2456, 0.5427], ["C", "2i", 0.3742, 0.7493, 0.5848], ["C", "2i", 0.4104, 0.2118, 0.4059], ["C", "2i", 0.4826, 0.6819, 0.3135], ["Cl", "2i", 0.139, 0.2689, 0.9157]], "relaxed_in": "r²SCAN+rVV10", "starting_structure": "a measured one from the Crystallography Open Database"}, "ground_state": {"method": "r²SCAN+rVV10", "program": "dft", "energy_above_hull_meV_per_atom": 224, "magnetic_order": "none"}, "notes_on_the_results": {"notes": ["Electrons, whose edge lies at Γ: 11.0 mₑ at 3° from b, 68 at 23° from [10−1] and 350 at 19° from the normal to the ab plane, with a harmonic mean of 27.6. Their density-of-states mass, with all bands and valleys, is 13.7 mₑ. At the edge's own wavevector, the next band lies 0.94 eV higher. Among the states within 0.1 eV of the edge, that vertical distance falls to about 0.90 eV.", "Holes, whose edge lies at the zone-boundary point k = (0.5, 0, 0): 4.39 mₑ along [110], 79 at 4° from [101] and 1200 at 11° from [1−1−1], with a harmonic mean of 12.4. Their density-of-states mass, with all bands and valleys, is 13.4 mₑ. At the edge's own wavevector, the next band lies 0.37 eV lower. Among the states within 0.1 eV of the edge, that vertical distance falls to about 0.15 eV.", "HSE06 puts the valence top at zone-boundary point k = (0, 0.5, 0), so the holes' masses may differ from these."], "on_the_method": {"known_error": "We have no test on crystals of molecules or on bands as narrow as its electrons' and holes', whose masses depend strongly on the functional, and whose real carriers often hop as small polarons."}}, "run_times": {"this_property": ["r²SCAN+rVV10 single point with band energies, 5 runs (41 atoms, 36 k-points): from 9 s (bands at 1 k-point) to 39 s (bands at 320 k-points) on 16 vCPUs (AMD EPYC), summing to 2.0 min.", "BoltzTraP2, band interpolation and Boltzmann transport (41 atoms, 6 bands, 279 irreducible k-points): 4 s on 4 vCPUs (AMD EPYC).", "Together these used 32 vCPU-minutes."]}}